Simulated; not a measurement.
{"formula": "MgNiPdAl", "space_group": "F-43m", "property": "optical response and colour of a metal", "method": {"name": "r²SCAN", "program": "dft", "known_error": "In our tests on 21 metals, its reflectance near 633 nm missed the measured one by 4 percentage points in the median, but by 19 to 28 in copper, TiN and AuAl₂, and in an earlier test by 38 in VN."}, "notes": ["The spectrum is that of independent particles, without local fields or spin–orbit coupling. The free electrons' damping isn't calculated, but taken as 0.1 eV. The transitions between bands are smeared by 0.1 eV, and their lifetimes, which would smooth peaks and dips, are left out.", "A reflectance is a flat surface's at normal incidence, and the colour is that of its mirror reflection in daylight. They and ε are means over polarisations. The film is free-standing and has that mean ε, and the sunlight is AM1.5G. The sphere is far smaller than the wavelength, and a value for a range is a mean over photon energy. The dip is the lowest clear local minimum from 390 to 750 nm, and its place is only rough.", "The lowest plasmon is taken as the first energy at which ε₁ rises through zero with an ε₂ under 2, or under 5 if that zero is sharp. The strongest peak of energy loss can lie far higher. Over 8 eV ε₁ often grazes zero, so the plasmon can be many eV wide, and another zero could have counted. Its energy hasn't been tested against measurement."], "structure": {"cell": {"a": 6.037}, "sites": [["Mg", "4a", 0, 0, 0], ["Ni", "4c", 0.25, 0.25, 0.25], ["Pd", "4d", 0.75, 0.75, 0.75], ["Al", "4b", 0.5, 0.5, 0.5]], "relaxed_in": "r²SCAN", "starting_structure": "a calculated one from the Open Quantum Materials Database"}, "values": {"unscreened_plasma_energy_of_free_electrons_eV": 7.43, "lowest_plasmon_eV": 15.86, "interband_onset_eV": null, "reflectance_percent": {"450 nm": 45, "550 nm": 45, "633 nm": 54, "650 nm": 57}, "permittivity_at_633_nm": {"ε1": -4.6, "ε2": 8.1}, "dip_in_reflectance": {"wavelength_nm": 410, "reflectance_percent": 40}, "interband_ε2": {"0.5 eV": 7.3, "0.75 eV": 3.7, "1 eV": 3.8, "1.25 eV": 6.3, "1.5 eV": 7.3, "2 eV": 7.5, "3 eV": 9.2, "5 eV": 6.6}, "plasmonic_quality_−ε1/ε2_at_633_nm": 0.57, "colour_CIELAB": {"L*": 74, "a*": 3, "b*": 2, "C*": 4}, "sunlight_absorbed_by_an_opaque_piece_percent": 33, "daylight_through_a_10_nm_film_percent": 41, "absorption_of_a_small_sphere_in_water_um2_per_um3": {"400 to 700 nm": 26, "700 to 1350 nm": 5.9}, "mean_interband_ε2_from_800_to_2500_nm": 5.3}, "ground_state": {"method": "r²SCAN", "program": "dft", "energy_above_hull_meV_per_atom": 111, "magnetic_order": "none"}, "notes_on_the_results": {"notes": ["The mean ε₁ first rises through zero at 2.94 eV, but with an ε₂ of 9.0 that is too damped to count as a plasmon. The lowest zero that is sharp, or has little loss, is the plasmon at 15.86 eV.", "Up to 8 eV, the mean ε₂ of the transitions between bands has a local peak of 12 at 3.2 eV. It is already over 1 at 0.3 eV, the lowest energy that is looked at, so no onset is given. A clear window, in which it stays under 1 just above the plasmon, is looked for only where the plasmon lies under 5 eV.", "Between 0.5 and 5 eV, a small sphere of it in water absorbs with its most prominent peak at 2.84 eV, where its cross-section for each volume is 31 μm² per μm³ and ε is −0.91 + 8.9i. By 5 eV that cross-section has risen further, to 65. The sphere's plasmon needs ε₁ near −3.5 and a small ε₂."]}, "run_times": {"this_property": ["r²SCAN single point with independent-particle optics (4 atoms, 10×10×10 k-mesh, 54 bands, k·p interpolation between the k-points): 28 s on 4 vCPUs (AMD EPYC)."]}}